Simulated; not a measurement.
{"formula": "Li2SnTeO6", "space_group": "Pnn2", "property": "band gap under pressure", "method": {"name": "r²SCAN, from cells of slightly less and more volume with the shape and atoms relaxed, at 0 K", "program": "dft", "known_error": "In our tests of r²SCAN on nine mostly stiff crystals without moments, the gap's dE/d ln V was on average 1.0 eV from the measured one and its dE/dP 7 meV per GPa, though a soft crystal's error per GPa can be many times that."}, "notes": ["The slopes leave out spin–orbit coupling, which can change them.", "The remaining notes are on the crystal's structure and ground state.", "The gap in r²SCAN is typically 20 to 30% too narrow, by our tests."], "caution": "The crystal's structure or ground state is in some doubt; see the notes after the results.", "structure": {"cell": {"a": 4.915, "b": 5.208, "c": 8.541}, "sites": [["Li", "2a", 0, 0, 0], ["Li", "2b", 0, 0.5, 0.3814], ["Sn", "2a", 0, 0, 0.5929], ["Te", "2b", 0, 0.5, 0.7837], ["O", "4c", 0.208, 0.1886, 0.7765], ["O", "4c", 0.2069, 0.6615, 0.6152], ["O", "4c", 0.266, 0.1601, 0.4362]], "relaxed_in": "r²SCAN", "starting_structure": "a measured one from the Crystallography Open Database"}, "values": {"gap_slope_with_pressure_meV_per_GPa": 57.3, "gap_slope_with_log_volume_eV": -6.07, "least_direct_gap_slope_with_log_volume_eV": -6.07, "hydrostatic_bulk_modulus_GPa": 106}, "ground_state": {"method": "r²SCAN", "program": "dft", "energy_above_hull_meV_per_atom": 0, "band_gap_eV": 3.09, "band_gap_with_spin_orbit_eV": 3.09, "magnetic_order": "none"}, "notes_on_the_results": {"notes": ["With 2% less and more volume (steps of 0.02 in ln V), and the shape and atoms relaxed, the pressure changes by +2.20 and −2.04 GPa, which is a bulk modulus of 106 GPa. Each 1% of volume changes a by 0.56%, b by 0.23% and c by 0.21%.", "The r²SCAN gap changes by +122 meV when squeezed and by −121 meV when stretched, so dE/d ln V is −6.07 eV and dE/dP is 57.3 meV per GPa.", "The gap stays direct, so the least direct gap has nearly the same slope.", "The remaining notes are on the crystal's structure and ground state.", "The crystal's relaxation moved far from the starting structure."]}, "run_times": {"this_property": ["r²SCAN relaxation in a fixed cell, 6 runs (20 atoms, 180 k-points): from 10 s (2 steps) to 32 s (6 steps) on 16 vCPUs (AMD EPYC), summing to 2.2 min.", "r²SCAN single point with band energies, 3 runs (20 atoms, 48 k-points, bands at 54 k-points): 12 s each on 16 vCPUs (AMD EPYC), summing to 36 s.", "Together these used 44 vCPU-minutes."]}}